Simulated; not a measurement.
{"formula": "Sc5Co4Ga", "space_group": "P4/mmm", "property": "relaxed structure and formation energy", "method": {"name": "r²SCAN", "program": "dft", "known_error": "On magnetic metals in our tests, it missed measured formation enthalpies by 0.08 eV per atom and volumes by 2% on average. Its competing phases and elements may have used any of our builds. Put on one zero, their energies agreed within 0.13 meV per atom in nine of ten, but about one magnetic run in fifty ended in another state."}, "notes": ["A learned potential took the relaxation's first steps, and DFT finished it. No distortion of lower symmetry was looked for, except any that an order of spins or orbitals brings, so the crystal may be unstable against one.", "The hull is built from a list of measured and predicted phases of these elements, in the same method. Most of those were relaxed by a learned potential and then loosely by DFT, which in a few left the potential's cell as it was.", "In our tests the cohesive energies of 22 transition metals missed by 0.4 eV per atom on average, and a compound carries its elements' errors in proportion.", "The states at the Fermi level are averaged over about 0.1 eV.", "A label such as Sc1 counts that element's sites, in the structure's order.", "The formation energy is relative to hcp Sc (ferromagnetic in r²SCAN, unlike the real metal; the moments lower that metal by about 40 meV per Sc atom), ferromagnetic fcc Co (lower in r²SCAN than its usual form) and α-Ga.", "Our list of phases has no other structure of this formula, so none was compared.", "r²SCAN puts the magnetic metals Cr, Fe and Co too low in energy beside many of their compounds, so one that has been made can seem unstable, most of all where that element is among its competing phases. In our tests, the formation energies of CoSb, Co₂P, Zr₂Co, HfCo₂, FeGe, FeSi and Cr₃Si lay about 0.1 to 0.2 eV per atom above measured ones, but those of Pt's alloys with Cr or Fe (CrPt₃, FePt, FePt₃ and Fe₃Pt) lay about as far below.", "r²SCAN can give a metal moments that are too large, or that the real one lacks, and can choose the wrong order."], "values": {"formation_energy_eV_per_atom": -0.389, "energy_above_hull_meV_per_atom": 5, "cohesive_energy_eV_per_atom": 4.58, "band_gap_eV": 0.0, "states_at_fermi_level_per_eV_per_atom": 0.37, "unenhanced_sommerfeld_coefficient_mJ_per_K2_per_mol_of_atoms": 0.86, "density_g_per_cm3": 5.43, "volume_Å3_per_atom": 16.22, "magnetic_order": "antiferromagnetic", "kind_of_order_is_decided_in_this_method": true, "net_moment_μB_per_formula_unit": 0.0, "dimensions_of_bonding": 3, "is_polar": false, "nearest_neighbours_Å": {"Sc–Co": 2.68, "Sc–Ga": 2.89}, "neighbours": {"Sc1": "8 Co at 2.74 Å and 6 Sc (2 at 3.10 and 4 at 3.18 Å)", "Sc2": "8 Co (4 at 2.73 and 4 at 2.78 Å) and 6 Sc (1 at 3.09, 1 at 3.10 and 4 at 3.18 Å)", "Sc3": "4 Co at 2.68 Å, 4 Ga at 2.89 Å and 6 Sc (1 at 3.09, 4 at 3.18 and 1 at 3.63 Å)", "Co1": "8 Sc (4 at 2.73 and 4 at 2.74 Å) and 6 Co (1 at 3.13, 1 at 3.17 and 4 at 3.18 Å)", "Co2": "8 Sc (4 at 2.68 and 4 at 2.78 Å), 5 Co (1 at 3.17 and 4 at 3.18 Å) and 1 Ga at 3.27 Å", "Ga": "8 Sc at 2.89 Å, 4 Ga at 3.18 Å and 2 Co at 3.27 Å"}, "lowest_mixture_of_other_formulas": [{"formula": "Sc3Co2Ga", "space_group": "P4/mmm", "share_of_atoms": 0.6, "formation_energy_eV_per_atom": -0.459, "structure_is_from": "Alexandria"}, {"formula": "ScCo", "space_group": "Pm-3m", "share_of_atoms": 0.4, "formation_energy_eV_per_atom": -0.295, "structure_is_from": "the Materials Project"}], "energy_above_that_mixture_meV_per_atom": 5}, "structure": {"cell": {"a": 3.184, "c": 16.003}, "sites": [["Sc", "1a", 0, 0, 0], ["Sc", "2g", 0, 0, 0.1937], ["Sc", "2g", 0, 0, 0.3865], ["Co", "2h", 0.5, 0.5, 0.0978], ["Co", "2h", 0.5, 0.5, 0.2959], ["Ga", "1d", 0.5, 0.5, 0.5]], "relaxed_in": "r²SCAN", "before_relaxation": {"source": "a calculated one from the Open Quantum Materials Database", "space_group": "P4/mmm", "cell": {"a": 3.146, "c": 16.025}, "sites": [["Sc", "1a", 0, 0, 0], ["Sc", "2g", 0, 0, 0.1922], ["Sc", "2g", 0, 0, 0.3847], ["Co", "2h", 0.5, 0.5, 0.096], ["Co", "2h", 0.5, 0.5, 0.2912], ["Ga", "1d", 0.5, 0.5, 0.5]]}}, "notes_on_the_results": {"notes": ["The relaxed crystal is itself among the listed phases, one from OQMD."]}, "run_times": {"relaxation_and_ground_state": ["The learned potential PET-OMat, first guess at the structure, which DFT may not use (10 atoms): 8 s on 4 vCPUs (Intel Xeon).", "r²SCAN single point, 2 runs (10 atoms, spin-polarised): 29 s (50 k-points) and 76 s (256 k-points, light settings) on 4 vCPUs (Intel Xeon).", "r²SCAN single point, 3 runs (20 atoms, 128 k-points, spin-polarised, light settings): 26 s to 2.5 min each on 16 vCPUs (Intel Xeon), summing to 3.5 min.", "r²SCAN relaxation, 6 runs (spin-polarised): from 21 s (20 atoms, 144 k-points, 4 steps) to 4.8 min (40 atoms, 72 k-points, 6 steps) on 16 vCPUs (Intel Xeon), summing to 7.2 min.", "r²SCAN single point, 10 runs (10 atoms): from 15 s (256 k-points, light settings) to 1.8 min (512 k-points, spin-polarised) on 4 vCPUs (Intel Xeon), summing to 8.7 min.", "r²SCAN single point, 19 runs (spin-polarised): from 8 s (20 atoms, 128 k-points, light settings) to 39 s (20 atoms, 256 k-points) on 16 vCPUs (Intel Xeon), summing to 7.8 min.", "r²SCAN single point with band energies (20 atoms, 256 k-points, bands at 113 k-points, spin-polarised): 86 s on 16 vCPUs (Intel Xeon).", "Together these used 6.0 vCPU-hours."]}}